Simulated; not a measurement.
{"formula": "C16H28N6O18P4Zn2", "space_group": "P-1", "property": "spin–orbit splittings at the band edges", "method": {"name": "r²SCAN with spin–orbit coupling", "program": "dft", "known_error": "In our tests on 11 semiconductors with no atom heavier than tellurium, r²SCAN's split-off energies were typically 5% under the measured ones (in Carrier and Wei, arXiv:cond-mat/0403409), while its gaps are usually too narrow, and its spin splittings have had only one test against measurement (Sakano et al., arXiv:1205.3005)."}, "notes": ["The bands, and so the gap, were made self-consistent with spin–orbit coupling, with no atom moved.", "The crystal has an inversion, which with time reversal keeps every level twofold, so no band's spins are split.", "Coordinates of k are in the reciprocal axes of the conventional cell.", "The remaining notes are on the crystal's structure and ground state.", "The gap in r²SCAN+rVV10 is typically 20 to 30% too narrow, by our tests."], "structure": {"cell": {"a": 8.77, "b": 8.834, "c": 10.054, "alpha": 76.34, "beta": 71.02, "gamma": 68.49}, "sites": [["N", "2i", 0.0154, 0.1534, 0.2109], ["N", "2i", 0.1527, 0.0541, 0.0133], ["N", "2i", 0.447, 0.4946, 0.1501], ["H", "2i", 0.0345, 0.5916, 0.8675], ["H", "2i", 0.0272, 0.7671, 0.5983], ["H", "2i", 0.0394, 0.9662, 0.5874], ["H", "2i", 0.1104, 0.8934, 0.2098], ["H", "2i", 0.1388, 0.2804, 0.8733], ["H", "2i", 0.2196, 0.9658, 0.941], ["H", "2i", 0.2485, 0.5907, 0.0499], ["H", "2i", 0.2709, 0.3898, 0.1455], ["H", "2i", 0.3488, 0.5218, 0.6319], ["H", "2i", 0.3738, 0.389, 0.8776], ["H", "2i", 0.3842, 1.0167, 0.3607], ["H", "2i", 0.3747, 0.5469, 0.2435], ["H", "2i", 0.4619, 0.7229, 0.0359], ["H", "2i", 0.4686, 0.6193, 0.8248], ["Zn", "2i", 0.2854, 0.2586, 0.5373], ["C", "2i", 0.0229, 0.285, 0.1062], ["C", "2i", 0.0233, 0.4814, 0.4233], ["C", "2i", 0.0734, 0.8404, 0.6394], ["C", "2i", 0.095, 0.0152, 0.1518], ["C", "2i", 0.1089, 0.222, 0.9813], ["C", "2i", 0.2671, 0.7705, 0.6141], ["C", "2i", 0.3391, 0.4713, 0.074], ["C", "2i", 0.4505, 0.3981, 0.9397], ["P", "2i", 0.3407, 0.8951, 0.6903], ["P", "2i", 0.3624, 0.764, 0.4215], ["O", "2i", 0.0764, 0.4345, 0.6512], ["O", "2i", 0.1581, 0.3663, 0.3855], ["O", "2i", 0.2298, 0.073, 0.6675], ["O", "2i", 0.2772, 0.678, 0.3704], ["O", "2i", 0.3146, 0.8263, 0.847], ["O", "2i", 0.3192, 0.9481, 0.3502], ["O", "2i", 0.3153, 0.61, 0.6895], ["O", "2i", 0.4463, 0.3173, 0.6], ["O", "2i", 0.4702, 0.1323, 0.3826]], "relaxed_in": "r²SCAN+rVV10", "starting_structure": "a measured one from the Crystallography Open Database"}, "values": {"r²SCAN_gap_without_the_coupling_eV": 4.06, "r²SCAN_gap_with_the_coupling_eV": 4.06, "valence_top_at": "zone-boundary point k = (0, 0.5, 0.5)", "conduction_bottom_at": "zone-boundary point k = (0, 0, 0.5)", "valence_spin_splitting_meV": 0, "valence_spin_splitting_coefficient_α_eV_Å": 0, "conduction_spin_splitting_meV": 0, "conduction_spin_splitting_coefficient_α_eV_Å": 0}, "ground_state": {"method": "r²SCAN+rVV10", "program": "dft", "energy_above_hull_meV_per_atom": 198, "magnetic_order": "none"}, "notes_on_the_results": {"notes": ["Without the coupling, neither edge is a threefold level that lies clear of the other bands, so no split-off energy is given."]}, "run_times": {"this_property": ["r²SCAN single point, 2 runs (74 atoms): 12 s (18 k-points) and 32 s (80 k-points) on 16 vCPUs (AMD EPYC).", "r²SCAN single point with band energies, 2 runs (74 atoms, 18 k-points): 23 s (bands at 31 k-points) and 40 s (bands at 68 k-points) on 16 vCPUs (AMD EPYC).", "r²SCAN+SOC single point with band energies (74 atoms, 18 k-points, with a search for the band edges over many further k-points): 42 s on 16 vCPUs (AMD EPYC).", "Together these used 40 vCPU-minutes."]}}